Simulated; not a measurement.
{"formula": "CrFe2Co", "space_group": "P4/mmm", "property": "magnetocrystalline anisotropy and orbital moments", "method": {"name": "r²SCAN with spin–orbit coupling, in the projected form, by second variation, summed by tetrahedra, without the spins' canting", "program": "dft", "known_error": "On 20 ferromagnetic metals in our tests, given their measured structures and orders, it had the measured easy direction for 16 and the anisotropy constant within a factor of two for 10, but another order can reverse its sign. r²SCAN has no unique form for spins that can tilt. On 60 random magnets with small cells, in the DFT code but with smearing, older PAW data and coarser k-meshes, the spin–orbit part in its multicollinear form, which we trust less, differed from the projected form's by a median of 21%, and had the other sign for 6."}, "notes": ["In the calculated order, spins are opposed in all of the Cr–Fe pairs at 2.54 Å and in all of the Co–Cr pairs at 2.58 Å. The real crystal's pattern can be another.", "The anisotropy field is 2K/M, the magnetic hardness is √(K/μ₀M²), and the bound on the energy product is for a coercivity as large as that field.", "The anisotropy is for 0 K, and includes the dipolar energy. We haven't tested the orbital moments against measurements.", "The remaining notes are on the crystal's structure and ground state.", "r²SCAN puts the magnetic metals Cr, Fe and Co too low in energy beside many of their compounds, so one that has been made can seem unstable, most of all where that element is among its competing phases.", "r²SCAN can give a metal moments that are too large, or that the real one lacks, and can choose the wrong order."], "structure": {"cell": {"a": 3.646, "c": 3.525}, "sites": [["Cr", "1a", 0, 0, 0], ["Fe", "2e", 0, 0.5, 0.5], ["Co", "1c", 0.5, 0.5, 0]], "relaxed_in": "r²SCAN", "starting_structure": "a calculated one from the Alexandria database"}, "values": {"anisotropy_constant_MJ_per_m3": 1.04, "anisotropy_energy_meV_per_magnetic_atom": 0.076, "easy_axis": "c", "direction_is_clear_of_the_k_point_error": true, "anisotropy_field_T": 3.7, "magnetic_hardness_parameter": 1.61, "bound_on_the_energy_product_kJ_per_m3": 100, "spin_magnetisation_T": 0.71, "orbital_moments_μB": {"spins along c": {"Cr": -0.004, "Fe": 0.054, "Co": 0.057}, "spins along a": {"Cr": -0.012, "Fe": 0.05, "Co": 0.06}}}, "ground_state": {"method": "r²SCAN", "program": "dft", "energy_above_hull_meV_per_atom": 224, "magnetic_order": "ferrimagnetic"}, "notes_on_the_results": {"notes": ["Spin–orbit coupling is added to the collinear state by second variation. In r²SCAN the spin moments within atomic spheres are Cr −3.03, Fe 2.58, Co 1.31 μB. The magnetic atoms are taken to be those of Cr, Fe and Co.", "The easy axis is c. Spins at right angles to it, along a, cost 0.076 meV per magnetic atom more, so K = 1.04 MJ/m³, to within about 0.02 from the k-points and how they are summed.", "In meV per magnetic atom, the energy along a less that along c is made of +0.099 from spin–orbit coupling in second variation with smearing, +0.000 from removing the smearing and −0.023 from the dipolar fields between the atoms (without a sample's shape). Half the change in each element's spin–orbit energy is Cr −0.005, Fe +0.091, Co +0.011. That splits what two elements cause together equally between them, and would add up to the first part if second order were exact.", "Orbital moments are means over a site's atoms, projected on orthogonalised (Löwdin) atomic orbitals, in second variation, and positive where parallel to the atom's spin.", "The dipolar part is summed over the spin density of the run without spin–orbit coupling. It leaves out each atom's field on itself, taking an atom to be all the points that lie nearest to it. With touching spheres as the atoms, it would be −0.022 meV per magnetic atom, in place of −0.023.", "In its projected form, r²SCAN sees the spin density only along the direction that is being tested, so a tilt of the spins away from that direction has no exchange field. Symmetry lets the spins cant when they lie along some of these directions. The projected form leaves out the energy of that canting, which can exceed the whole anisotropy, and reverse its sign.", "The finest k-mesh has 6,912 points. The directions' energies are summed on it by tetrahedra, which have no smearing but converge more slowly with the k-mesh. The density, the spin and orbital moments and the elements' shares have a Gaussian smearing of 0.1 eV. The PAW data and the cutoff, of 561 eV, are the defaults of the DFT code."]}, "run_times": {"this_property": ["r²SCAN single point (4 atoms, 864 k-points, spin-polarised): 10 s on 4 vCPUs (Intel Xeon).", "NumPy and SciPy, dipolar sum over the spin density: 1 s on 4 vCPUs (Intel Xeon).", "r²SCAN single point with force-theorem magnetic anisotropy, continued from the converged state (4 atoms, 864 k-points, 6,912-point k-mesh for the non-self-consistent bands, spin-polarised): 66 s on 4 vCPUs (Intel Xeon).", "Together these used 5.1 vCPU-minutes."]}}